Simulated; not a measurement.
{"formula": "RhTeBr", "space_group": "P3m1", "property": "spin–orbit splittings at the band edges", "method": {"name": "r²SCAN with spin–orbit coupling", "program": "dft", "known_error": "In our tests on 11 semiconductors with no atom heavier than tellurium, r²SCAN's split-off energies were typically 5% under the measured ones (in Carrier and Wei, arXiv:cond-mat/0403409), while its gaps are usually too narrow, and its spin splittings have had only one test against measurement (Sakano et al., arXiv:1205.3005)."}, "notes": ["The bands, and so the gap, were made self-consistent with spin–orbit coupling, with no atom moved.", "Coordinates of k are in the reciprocal axes of the conventional cell."], "caution": "Some of these results are doubtful; see the notes after them.", "structure": {"cell": {"a": 3.737, "c": 6.238}, "sites": [["Rh", "1a", 0, 0, 0], ["Te", "1b", "1/3", "2/3", 0.2238], ["Br", "1c", "2/3", "1/3", 0.7497]], "relaxed_in": "r²SCAN+rVV10", "starting_structure": "a calculated one from the Alexandria database"}, "values": {"r²SCAN_gap_without_the_coupling_eV": 0.98, "r²SCAN_gap_with_the_coupling_eV": 0.88, "valence_top_at": "near k = (0.06, 0.06, 0)", "conduction_bottom_at": "K", "valence_spin_splitting_meV": 130, "valence_spin_splitting_coefficient_α_eV_Å": 0.32, "conduction_spin_splitting_meV": 6}, "ground_state": {"method": "r²SCAN+rVV10", "program": "dft", "energy_above_hull_meV_per_atom": 5, "magnetic_order": "none"}, "notes_on_the_results": {"notes": ["Without the coupling, the valence edge at Γ has three levels within 873 meV. With it, the second pair of levels there lies 736 meV lower than the first, and the third 1.20 eV lower. The closest fit to one threefold level has a split-off energy of 588 meV. That doesn't count as a value, since levels so far apart may be unrelated, and fit by chance.", "Without the coupling, the conduction edge isn't a threefold level that lies clear of the other bands, so it gets no split-off energy.", "Spins at the valence edge: the band's two branches lie 126 meV apart. The edge lies 0.187 Å⁻¹ from Γ, where time reversal makes them meet, and 43 meV higher than the band there. Near Γ they part by 2αk, with a linear coefficient α of 0.32 eV Å across [0 0 1] and next to nothing along it. The spins circle round the point at right angles to k, in Rashba's pattern. Their component along any one axis makes up at most 50% of their squared length, with each direction of k weighted by its splitting squared. Rashba's pattern makes up 100% of the spins' squared length, with the same weights.", "Spins at the conduction edge: the band's two branches lie 6.0 meV apart. The edge is a valley away from the k-points at which time reversal makes them meet, so it has no linear coefficient.", "The remaining notes are on the crystal's structure and ground state.", "The crystal lies 5 meV per atom above another structure of this formula, one built by analogy with a form of RhTeCl, in space group C2/m.", "In our tests on compounds of Rh, Ir, Pd, Pt or Au with oxygen or a halogen, so narrow a gap in r²SCAN+rVV10 was typically 45 to 65% narrower than HSE06's, which may itself be too wide."]}, "run_times": {"this_property": ["r²SCAN single point, 2 runs (3 atoms): 6 s (144 k-points) and 6 s (600 k-points) on 4 vCPUs (Intel Xeon).", "r²SCAN single point with band energies, 2 runs (3 atoms, 144 k-points): 7 s (bands at 58 k-points) and 9 s (bands at 126 k-points) on 4 vCPUs.", "r²SCAN+SOC single point with band energies (3 atoms, 144 k-points, with a search for the band edges over many further k-points): 15 s on 4 vCPUs (Intel Xeon).", "Together these used 2.9 vCPU-minutes."]}}